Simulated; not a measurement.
{"formula": "MnB4", "space_group": "P2_1/c", "property": "the elastic constants, and the bulk, shear and Young's moduli", "method": {"name": "small strains, starting from the crystal as relaxed in optB88-vdW", "program": "VASP 6.6.1", "run_in": "optB88-vdW", "as_run": ["VASP strained the relaxed crystal, in optB88-vdW."], "in_general": "The cell is strained slightly along each independent direction, its atoms are relaxed, and the elastic constants are read from the stresses, in the ground state's own method and magnetic order. The moduli are Hill's means for a dense polycrystal at 0 K. They say how a perfect crystal gives at first, and nothing of when it yields or breaks. Our DFT code, VASP or ABINIT gives the forces and stresses, and our own scripts fit the constants to them. Outside our DFT code they also relax the atoms, and they correct VASP's stress for its cutoff."}, "notes": ["VASP strained the relaxed crystal, in optB88-vdW."], "values": {"bulk_modulus_in_GPa": 265, "shear_modulus_in_GPa": 232, "Young's_modulus_in_GPa": 539}, "structure": {"cell": {"a": 5.468, "b": 5.348, "c": 5.497, "beta": 115.07}, "sites": [["Mn", "4e", 0.2291, 0.0003, 0.2233], ["B", "4e", 0.1362, 0.6856, 0.3618], ["B", "4e", 0.1701, 0.1316, 0.8262], ["B", "4e", 0.338, 0.6313, 0.1579], ["B", "4e", 0.3693, 0.1795, 0.6275]], "relaxed_in": "optB88-vdW", "starting_structure": "a calculated one from the Materials Project"}, "notes_on_the_results": {"notes": ["Elastic constants in GPa (atoms relaxed under strains of about 2%, x along a and y in the plane of a and b): C₁₁ = 507, C₁₂ = 85.3, C₁₃ = 94.9, C₂₂ = 863, C₂₃ = 98.9, C₃₃ = 515, C₄₄ = 226, C₅₅ = 205, C₆₆ = 218, C₁₅ = 12.4, C₂₅ = 0.6, C₃₅ = −8.9, C₄₆ = −2.9.", "A polycrystal, by Hill's mean: bulk modulus 265 GPa, shear modulus 232 GPa, Young's modulus 539 GPa, Poisson's ratio 0.16."]}, "run_times": {"this_calculation": ["The learned potential PET-OMat, finite-difference Hessian to precondition DFT's relaxation, 8 runs (20 atoms): 14 to 19 s each on 4 vCPUs (AMD EPYC), summing to 2.2 min.", "VASP, optB88-vdW relaxation in a fixed cell for the elastic constants, 8 runs (20 atoms, 11×11×11 k-mesh): from 16 min (4 steps) to 78 min (5 steps) on 32 vCPUs (AMD EPYC), summing to 5.6 h.", "Together these used 180 vCPU-hours."]}}